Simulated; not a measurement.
{"molecule": "Cr(acac)3", "what": "The cross section and rate for the ionisation of tris(acetylacetonato)chromium by electrons, with its polarisability, in the gas", "formula": "C15H21CrO6", "ligands": {"acac": "acetylacetonato"}, "about": "Each species is calculated as one molecule in vacuum, in its lowest form found. Molecules are chosen to fill series, and some have never been made.", "series": ["The ions of M(acac)3, in the gas", "The ions of CrX3, in the gas", "The ions of Cr(acac)ₙ, in the gas"], "method": {"structure": "The lowest form found of the neutral, a quartet, from starts that the learned potential OrbMol-v2 proposed. It was relaxed in ωB97X-D3(BJ), in PySCF.", "cross_section": "The binary-encounter-Bethe (BEB) model of Kim and Rudd (Phys. Rev. A 50, 3954), a formula with no fitted constant, on the binding and kinetic energies of Hartree–Fock orbitals from PySCF 2.15.1. Those are in def2-TZVP. The level with the largest share (91%) of the orbital that ωB97X-D3(BJ)'s ion lacks is moved to ωB97M-V's vertical ionisation energy, as is any that lies above that, and the others keep Hartree–Fock's energies, which are often too deep. The rates depend strongly on those levels, so they're rougher than the peak. It's the total over all the ions that a collision gives, but leaves out excitation followed by autoionisation. Orbitals of like energies are listed together. Atoms beyond Ne have that basis uncontracted, and SBKJC core potentials, after Huo and Kim (Chem. Phys. Lett. 319, 576). Ionisation from those cores is left out.", "on_G₀W₀'s_levels": "The same sum, on ωB97X-D3(BJ)'s orbitals in that basis, with their binding energies from PySCF's G₀W₀ (density-fitted, by analytic continuation), and with no level moved. Each estimates a band of the photoelectron spectrum, without spin–orbit coupling, though beyond about 20 eV a real band often breaks up into satellites. Levels that DFT puts deeper than 40 eV only keep DFT's energies, and are marked so. A level's make-up is Löwdin's, in the free atoms' orbitals. Each spin has levels of its own, which only roughly stand for the ion's multiplets.", "dipole_and_polarisability": "ωB97M-V without its VV10 term, in PySCF, with all electrons in x2c-TZVPPall and diffuse functions. The polarisability is the electronic part alone, from the dipole in small static fields."}, "checks_against_measurements": ["On 1 measured peak cross section of a transition metal's compound, BEB on Hartree–Fock's levels is off by 0.30 Å² (2.0%), but that is too few to judge. BEB on G₀W₀'s levels is off by 9.7%.", "The rates, and the cross sections away from the peak, aren't checked.", "On 23 measured first photoelectron bands of transition metals' compounds (mostly closed shells), G₀W₀ is off by a mean of 0.25 eV (2.6%) and at most 0.7 eV, which passes the limit of 5% that was set beforehand. Their deeper levels aren't checked.", "On 16 measured polarisabilities (of hydrides, halides, three metallocenes and OsO4), ωB97M-V is off by a mean of 0.31 Å³ (3.6%), which passes the limit of 6% that was set beforehand, as do its trends. It had no case like this one, so this counts as unchecked."], "doubts": ["Some of these results are doubtful; see the notes after them."], "vertical_ionisation_energy_eV": {"ωB97M-V": 7.92, "PBE0-D3(BJ)": 7.49, "r²SCAN-D4": 7.01, "B2GP-PLYP-D3(BJ)": 8.07}, "Hartree–Fock_orbitals_[binding_eV,kinetic_eV,electrons]": [[8.9, 38.8, 6, "moved to the ionisation energy"], [11.2, 60.7, 2], [11.6, 59.6, 4], [12.5, 61.1, 5], [12.7, 56.4, 1], [13.3, 52.2, 4], [13.4, 63.7, 1], [13.8, 43.9, 3], [13.9, 49.7, 2], [14.1, 41.5, 2], [14.6, 34.3, 5], [14.6, 37.2, 1], [14.8, 51.7, 2], [15.0, 42.6, 2], [15.1, 29.6, 6], [15.3, 42.9, 2], [15.9, 31.3, 3], [15.9, 39.0, 4], [15.9, 45.8, 3], [16.1, 52.2, 4], [16.4, 33.7, 4], [16.9, 89.1, 1], [17.1, 72.7, 2], [17.8, 37.1, 3], [18.2, 61.4, 3], [18.4, 49.9, 6], [19.6, 56.7, 4], [20.6, 51.0, 2], [21.7, 47.5, 6], [25.8, 37.7, 6], [27.3, 40.1, 6], [28.6, 44.7, 6], [37.2, 70.3, 12], [58.3, 83.6, 3], [67.0, 85.6, 3], [94.3, 46.0, 1], [101.6, 46.5, 1], [306.4, 435.9, 30], [558.6, 794.4, 12]], "BEB_cross_section_Å²": {"8 eV": 0.0471, "10 eV": 1.29, "12 eV": 2.56, "15 eV": 5.4, "20 eV": 13.8, "30 eV": 27.7, "50 eV": 40.7, "70 eV": 44.4, "100 eV": 44.4, "200 eV": 36.7, "500 eV": 22.3, "1000 eV": 13.7}, "its_peak": {"eV": 84, "Å²": 44.9}, "BEB_rate_coefficient_for_Maxwellian_electrons_m³_per_s": {"kT = 2 eV": {"value": 1.5e-15, "with_the_methods'_highest_and_lowest_ionisation_energies": [1.4e-15, 2.6e-15]}, "kT = 3 eV": {"value": 9.4e-15, "with_the_methods'_highest_and_lowest_ionisation_energies": [8.9e-15, 1.3e-14]}, "kT = 5 eV": {"value": 5.5e-14, "with_the_methods'_highest_and_lowest_ionisation_energies": [5.3e-14, 6.6e-14]}, "kT = 10 eV": {"value": 2.8e-13, "with_the_methods'_highest_and_lowest_ionisation_energies": [2.8e-13, 3.1e-13]}}, "on_G₀W₀'s_levels": {"G₀W₀_levels_[binding_eV,kinetic_eV,electrons,make-up]": [[8.1, 58.4, 2, "51% C 2p, 38% O 2p"], [8.4, 43.8, 4, "60% C 2p, 35% O 2p"], [9.1, 130.1, 1, "55% Cr 3d, 30% O 2p"], [9.4, 64.1, 2, "69% O 2p, 27% C 2p"], [9.5, 87.8, 2, "48% O 2p, 23% Cr 3d"], [9.9, 63.9, 2, "62% O 2p, 29% C 2p"], [9.9, 90.0, 2, "39% O 2p, 28% Cr 3d"], [10.7, 60.5, 3, "68% O 2p"], [10.9, 77.1, 2, "48% O 2p, 23% Cr 3d"], [11.0, 68.1, 1, "57% O 2p, 20% C 2p"], [11.9, 52.3, 4, "54% O 2p, 30% C 2p"], [12.4, 42.4, 2, "44% C 2p, 34% O 2p"], [12.4, 46.8, 1, "53% O 2p, 29% C 2p"], [12.7, 59.3, 1, "36% O 2p, 28% C 2p"], [12.8, 43.1, 2, "42% C 2p, 35% O 2p"], [12.8, 48.1, 2, "40% C 2p, 32% O 2p"], [13.4, 36.3, 6, "56% C 2p, 30% H 1s"], [13.6, 45.0, 4, "46% C 2p, 22% H 1s"], [14.0, 41.1, 2, "50% C 2p, 22% H 1s"], [14.1, 30.5, 6, "56% C 2p, 36% H 1s"], [14.3, 45.5, 6, "52% C 2p, 33% O 2p"], [14.8, 31.0, 7, "59% C 2p, 21% H 1s"], [14.9, 33.1, 3, "57% C 2p, 21% O 2p"], [15.0, 34.3, 2, "56% C 2p, 22% O 2p"], [15.9, 36.7, 6, "55% C 2p"], [16.2, 50.8, 6, "43% O 2p, 39% C 2p"], [17.1, 55.9, 4, "39% O 2p"], [17.9, 51.2, 2, "50% O 2p"], [19.0, 47.8, 6, "39% C 2p, 27% C 2s"], [22.4, 38.7, 6, "44% C 2s, 30% C 2p"], [23.7, 41.1, 6, "48% C 2s, 22% C 2p"], [24.3, 45.7, 6, "54% C 2s, 22% C 2p"], [31.1, 70.9, 12, "57% O 2s"], [51.7, 83.1, 3, "99% Cr 3p", "DFT's"], [55.6, 84.4, 3, "99% Cr 3p", "DFT's"], [81.9, 45.5, 1, "98% Cr 3s", "DFT's"], [85.6, 46.0, 1, "98% Cr 3s", "DFT's"], [280.3, 435.4, 30, "99% C 1s", "DFT's"], [522.5, 793.8, 12, "100% O 1s", "DFT's"]], "BEB_cross_section_Å²": {"10 eV": 0.966, "12 eV": 2.87, "15 eV": 7.41, "20 eV": 18.4, "30 eV": 34.8, "50 eV": 49.0, "70 eV": 52.7, "100 eV": 52.2, "200 eV": 42.6, "500 eV": 25.7, "1000 eV": 15.7}, "its_peak": {"eV": 80, "Å²": 53.0}, "BEB_rate_coefficient_for_Maxwellian_electrons_m³_per_s": {"kT = 2 eV": 1.6e-15, "kT = 3 eV": 1.1e-14, "kT = 5 eV": 6.9e-14, "kT = 10 eV": 3.5e-13}, "agreement": "Its first level, at 8.07 eV, is 2% above ωB97M-V's vertical ionisation energy. Its peak is 18% above that on Hartree–Fock's levels, and its rate at kT = 3 eV is 21% above theirs."}, "in_ωB97M-V": {"dipole_moment_D": 0.13, "mean_polarisability_Å³": 36.3}, "atoms_in_ωB97X-D3(BJ)_Å": "Cr 0.000 0.000 0.000; C -3.692 -1.033 1.880; C -2.517 -0.178 1.468; O -1.645 -0.770 0.761; C -2.458 1.166 1.875; C -1.408 2.040 1.543; C -1.433 3.464 2.043; O -0.398 1.738 0.835; H -3.319 -1.911 2.427; H -4.194 -1.402 0.973; H -4.413 -0.488 2.503; H -3.272 1.553 2.487; H -0.532 3.641 2.650; H -1.384 4.146 1.180; H -2.327 3.687 2.639; C 1.185 -3.897 -1.279; C 1.059 -2.695 -0.375; O 0.403 -1.723 -0.864; C 1.649 -2.718 0.901; C 1.581 -1.652 1.816; C 2.256 -1.777 3.160; O 0.984 -0.549 1.616; H 0.176 -4.266 -1.520; H 1.774 -4.706 -0.826; H 1.653 -3.585 -2.225; H 2.191 -3.615 1.199; H 2.749 -2.748 3.296; H 2.998 -0.970 3.259; H 1.506 -1.629 3.951; C 3.226 1.711 -2.212; C 1.818 1.265 -1.902; O 1.661 0.738 -0.758; C 0.802 1.454 -2.856; C -0.542 1.095 -2.651; C -1.559 1.355 -3.736; O -1.006 0.555 -1.599; H 3.538 2.448 -1.457; H 3.901 0.846 -2.123; H 3.320 2.150 -3.214; H 1.070 1.917 -3.805; H -2.361 1.990 -3.329; H -2.017 0.397 -4.028; H -1.120 1.837 -4.620", "notes_on_the_results": {"doubts": ["In ωB97M-V, Cr(acac)3⁺ at the neutral's structure is a mixture of spins (⟨S²⟩ is 2.88, against 2.00 for a pure triplet), and no energy is corrected for that."]}, "run_times": ["ωB97X-D3(BJ) relaxations of a neutral species, with its vibrations, and its single points in four functionals and with spin–orbit coupling, and its ions at that structure, its Hartree–Fock orbitals and its dipole in small fields, in PySCF (43 atoms): 23,290 s on 32 vCPUs (AMD EPYC).", "ωB97X-D3(BJ) single points of a neutral and its cation, with the neutral's Hartree–Fock orbitals and G0W0 levels, in PySCF (43 atoms): 4,159 s on 60 vCPUs (Intel Xeon)."]}